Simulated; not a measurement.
{"formula": "MgVAsO6", "space_group": "P-31c", "property": "elastic stiffness", "method": {"name": "r²SCAN, from the stresses under strains of about 1% with the atoms relaxed, at 0 K", "program": "dft", "known_error": "In our tests of r²SCAN on semiconductors and insulators without moments, the bulk modulus was typically 6% from the measured one (167 crystals), and the shear modulus 4%, mostly too high (57)."}, "notes": ["The constants are the independent ones, in Voigt's notation, with x along a and y in the plane of a and b.", "The first three moduli are a polycrystal's, as Hill's means of Reuss's and Voigt's bounds, and they give the sound speeds and the Debye temperature. The hydrostatic bulk modulus is a single crystal's, in the limit of zero pressure. The minimum conductivity is Cahill's estimate of what vibrations alone would carry in the same solid fully disordered, at high temperature, and isn't the crystal's.", "An elastically stable crystal can still have unstable vibrations.", "The remaining notes are on the crystal's structure and ground state.", "The gap in r²SCAN is typically 20 to 30% too narrow, by our tests."], "values": {"bulk_modulus_GPa": 145, "shear_modulus_GPa": 72.9, "young_modulus_GPa": 187, "poisson_ratio": 0.28, "elastically_stable": true, "elastic_constants_GPa": {"C11": 325, "C12": 156, "C13": 63.8, "C33": 182, "C44": 56.2, "C15": 6.0}, "density_g_per_cm3": 4.49, "hydrostatic_bulk_modulus_GPa": 135, "bulk_modulus_bounds_GPa": [135, 156], "shear_modulus_bounds_GPa": [69.9, 75.9], "universal_anisotropy_index": 0.58, "bulk_over_shear_modulus": 1.99, "young_moduli_along_x_y_z_GPa": [242, 242, 165], "linear_compressibilities_along_x_y_z_per_TPa": [1.49, 1.49, 4.44], "longitudinal_sound_speed_km_per_s": 7.35, "transverse_sound_speed_km_per_s": 4.03, "mean_sound_speed_km_per_s": 4.49, "debye_temperature_K": 618, "minimum_lattice_thermal_conductivity_W_per_m_K": 1.8}, "structure": {"cell": {"a": 4.832, "c": 9.005}, "sites": [["Mg", "2b", 0, 0, 0], ["V", "2c", "1/3", "2/3", 0.25], ["As", "2d", "2/3", "1/3", 0.25], ["O", "12i", 0.0072, 0.3657, 0.6378]], "relaxed_in": "r²SCAN", "starting_structure": "a calculated one from the Alexandria database"}, "ground_state": {"method": "r²SCAN", "program": "dft", "energy_above_hull_meV_per_atom": 82, "magnetic_order": "none"}, "run_times": {"this_property": ["r²SCAN relaxation in a fixed cell for the elastic constants, 5 runs (18 atoms, 144 k-points): from 12 s (3 steps) to 29 s (6 steps) on 16 vCPUs (Intel Xeon), summing to 1.9 min."]}}